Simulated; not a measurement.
{"formula": "YAsOSe2", "space_group": "P4/nmm", "property": "refractive index and optical absorption", "method": {"name": "r²SCAN+rVV10 by independent particles, moved to HSE06's gap, without excitons, local fields, phonons or spin–orbit coupling", "program": "dft", "known_error": "In our tests on 54 crystals with direct gaps over 1.2 eV, it missed the refractive index measured below the gap by 3% on average, while Abbe numbers were about a quarter too high, and absorption near the edge was often only half the measured."}, "notes": ["Local fields would lower the index and the absorption most for light polarised perpendicular to its layers. In our tests on four layered semiconductors, that index less the one within the layers was 0.2 to 0.6 too high, so a large birefringence may be half the real one, and a small one many times too small or of the wrong sign.", "Coordinates of k are in the reciprocal axes of the conventional cell."], "caution": "The crystal's structure or ground state is in some doubt; see the notes after the results.", "structure": {"origin_choice": 2, "cell": {"a": 3.821, "c": 13.956}, "sites": [["Y", "2c", 0.25, 0.25, 0.0819], ["As", "2c", 0.25, 0.25, 0.6376], ["O", "2a", 0.75, 0.25, 0], ["Se", "2c", 0.25, 0.25, 0.3936], ["Se", "2c", 0.25, 0.25, 0.8069]], "relaxed_in": "r²SCAN+rVV10", "starting_structure": "a guess, made by putting other elements into a structure that a learned potential had relaxed, and scaling its cell"}, "values": {"refractive_index_at_long_wavelengths": 7.31, "electronic_permittivity": 62.5, "refractive_index_at_589_nm": 1.99, "refractive_index_at_589_nm_by_polarisation": {"across c": 1.52, "along c": 2.93}, "birefringence_at_long_wavelengths": 6.414, "birefringence_at_589_nm": 1.415, "abbe_number": null, "onset_of_direct_absorption_at_1_per_μm_eV": 0.28, "onset_above_band_gap_eV": 0.0, "onset_of_direct_absorption_at_10_per_μm_eV": 0.64, "direct_absorption_at_589_nm_per_μm": 59, "efficiency_of_an_ideal_solar_cell_0.5_μm_thick_by_direct_absorption_percent": 4.0}, "ground_state": {"method": "r²SCAN+rVV10", "program": "dft", "energy_above_hull_meV_per_atom": 40, "magnetic_order": "none"}, "notes_on_the_results": {"notes": ["Every transition is moved up by 0.12 eV, which makes the least direct gap 0.28 eV, as in HSE06. That is also its band gap.", "The transition across r²SCAN+rVV10's least direct gap, at a point near k = (0.48, 0, 0.5), is allowed: its Kane energy 2|p|²/m is 4.91 eV, as a mean over polarisations (7.4 across c and 0.00 along c).", "Some polarisation reaches 1 per μm at 0.28 eV, and at 0.89 eV all of them do, a spread of 0.61 eV. By axis, it is first reached at 0.28 eV across c and 0.89 eV along c.", "Up to 7 eV, the mean ε₂, smoothed, has peaks of 120 at 1.0 eV, 12 at 4.3 eV and 6.6 at 5.8 eV.", "Light of 589 nm lies above the direct gap, so the index there is the real part of a complex one, which we haven't tested and which can change fast with the wavelength. The mean index doesn't rise from 656 nm to 486, where it is 1.92 and 1.65, so it has no Abbe number.", "The mean indices, the absorption, its onsets and the efficiency are from n and k averaged over the three principal polarisations, whose permittivities are the eigenvalues of the complex tensor. The electronic permittivity is the mean of those eigenvalues in the static limit, and so needn't be the mean index squared. At 589 nm the three polarisations have indices of 1.52, 1.52 and 2.93, and coefficients 4πk/λ of 84, 84 and 7.4 per μm. Where the polarisations differ much, a real film or powder can be far from their mean, depending on its grains' size and orientation. For the first and second polarisations, ε₁ is negative, and a flat face would reflect 72% of the light, so the coefficient says how fast light dies away inside the crystal, and not how much of a beam is absorbed. Strong transitions at lower photon energies push at least one polarisation's ε₁ near or below zero there. Local fields and those transitions' lifetimes would move and weaken that resonance, so the values at this wavelength are only rough.", "Sunlight (AM1.5G) offers 69.0 mA/cm² above the band gap of 0.27 eV, of which a film 500 nm thick on a mirror, with no reflection at its front, absorbs 69.0. With only the radiative loss of a perfect absorber with that gap, a film's efficiency would be 4.0%.", "The onsets share the error of HSE06's gap. In our tests on 27 semiconductors to which it gave under 1 eV, HSE06 missed the measured gap by 0.2 eV on average.", "The remaining notes are on the crystal's structure and ground state.", "In r²SCAN+rVV10, a gap as narrow as this crystal's is often half the real one, or less."]}, "run_times": {"this_property": ["HSE06 single point with band energies, 10 runs (10 atoms, 98 k-points): from 34 s (bands at 6 k-points) to 47 s (bands at 18 k-points) on 16 vCPUs (AMD EPYC), summing to 7.0 min.", "r²SCAN+rVV10 single point with independent-particle optics, 2 runs (10 atoms, 243 k-points): 24 s (1 k-point for the optics, 23 empty bands) and 14 min (50 empty bands) on 4 vCPUs (AMD EPYC).", "Together these used 2.8 vCPU-hours."]}}